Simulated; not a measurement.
{"formula": "SrO", "space_group": "Fm-3m", "property": "effective masses", "method": {"name": "r²SCAN without spin–orbit coupling or phonons, as the bare bands' conductivity masses, averaged over each edge's carriers at 300 K", "program": "The DFT code and BoltzTraP2 26.3.1", "known_error": "In our tests against HSE06 with spin–orbit coupling, r²SCAN's mean masses were 8% off for the electrons of 12 semiconductors and 13% off for the holes of nine, which were mostly too light."}, "notes": ["The distance to the next band is the least at one k-point, among the states within 0.1 eV of the edge.", "Spin–orbit coupling splits a degenerate valence top, and in our tests on nine cubic crystals made the holes' density-of-states mass 1.8 times lighter.", "The remaining notes are on the crystal's structure and ground state.", "The gap in r²SCAN is typically 20 to 30% too narrow, by our tests."], "caution": "The crystal's structure or ground state is in some doubt; see the notes after the results.", "values": {"electron_mass_mₑ": 0.52, "electron_density_of_states_mass_mₑ": 1.2, "effective_density_of_conduction_states_at_300_K_per_cm3": 3.3e+19, "conduction_bottom_at": "X", "distance_to_the_next_conduction_band_eV": 4.39, "hole_mass_mₑ": 1.4, "hole_density_of_states_mass_mₑ": 4.8, "effective_density_of_valence_states_at_300_K_per_cm3": 2.7e+20, "valence_top_at": "Γ", "distance_to_the_next_valence_band_eV": 0.0}, "measured": ["Measured: electron mass 0.77 m_e (polaron, Hall mobility)."], "structure": {"cell": {"a": 5.16}, "sites": [["Sr", "4a", 0, 0, 0], ["O", "4b", 0.5, 0.5, 0.5]], "relaxed_in": "r²SCAN", "starting_structure": "a measured one from the Crystallography Open Database"}, "ground_state": {"method": "r²SCAN", "program": "dft", "energy_above_hull_meV_per_atom": 0, "magnetic_order": "none"}, "notes_on_the_results": {"notes": ["Three bands meet at the valence top.", "The remaining notes are on the crystal's structure and ground state.", "Learned potentials relaxed some other structures of this formula and put them higher, and DFT didn't calculate them, so one may still be lower."]}, "run_times": {"this_property": ["r²SCAN single point with band energies, 6 runs (2 atoms, 7×7×7 k-mesh): from 1 s (bands at 56 k-points) to 2 s (bands at 320 k-points) on 4 vCPUs, summing to 10 s.", "BoltzTraP2, band interpolation and Boltzmann transport (2 atoms, 4 bands, 587 irreducible k-points): 56 s on 4 vCPUs (Intel Xeon).", "Together these used 4.4 vCPU-minutes."]}}